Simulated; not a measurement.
{"formula": "Ba4SbAsO", "space_group": "Cmcm", "property": "electronic permittivity and Born charges", "method": {"name": "HSE06 perturbation theory, with the ions held, on the structure from r²SCAN+rVV10", "program": "dft", "known_error": "In our tests of HSE06 on 19 crystals without moments, the electronic permittivity was typically 2% from the measured one, and at worst 35% too low."}, "notes": ["The indices and the reflectance, at normal incidence, hold well below the gap and above the vibrations, and the polarisability is by Clausius and Mossotti's relation. A single permittivity is a mean over directions, and the single index and the reflectance follow from the mean electronic permittivity. The principal indices are listed lowest first, and the birefringence is their spread.", "Tensors have x along a and y in the plane of a and b, and a Born tensor is that of the atom at its site's listed position, with a row for each direction of the field. An element's sites are numbered in the structure's order.", "The structure's stability wasn't tested in HSE06.", "The values leave out spin–orbit coupling.", "The remaining notes are on the crystal's structure and ground state.", "Without spin–orbit coupling, a narrow gap in r²SCAN+rVV10 of a compound of Sb, Te, Hg or Tl can be too wide as well as too narrow.", "With spin–orbit coupling a gap in r²SCAN+rVV10 is usually too narrow, so it needn't be nearer the real one than the gap without."], "caution": "Some of these results are doubtful; see the notes after them.", "values": {"electronic_permittivity": 7.47, "refractive_index": 2.73, "principal_refractive_indices": [2.689, 2.751, 2.76], "birefringence": 0.071, "reflectance_below_the_gap": 0.216, "electronic_polarisability_Å3_per_formula_unit": 39.2, "electronic_permittivity_tensor": [[7.57, 0, 0], [0, 7.23, 0], [0, 0, 7.62]], "born_charges_e": [{"site": "Ba1", "mean": 2.51, "tensor": [[2.58, 0, 0], [0, 2.46, 0], [0, 0, 2.47]]}, {"site": "Ba2", "mean": 2.59, "tensor": [[2.5, 0, 0], [0, 2.69, 0], [0, 0, 2.58]]}, {"site": "Ba3", "mean": 2.59, "tensor": [[2.72, -0.12, 0.06], [-0.12, 2.31, 0.18], [0.06, 0.14, 2.74]]}, {"site": "Sb", "mean": -3.49, "tensor": [[-3.61, 0, 0], [0, -3.36, 0], [0, 0, -3.49]]}, {"site": "As", "mean": -3.6, "tensor": [[-3.51, 0, 0], [0, -3.68, 0], [0, 0, -3.61]]}, {"site": "O", "mean": -3.19, "tensor": [[-3.4, 0, 0], [0, -2.74, 0], [0, 0, -3.42]]}]}, "structure": {"cell": {"a": 7.315, "b": 17.882, "c": 7.348}, "sites": [["Ba", "4c", 0, 0.0669, 0.25], ["Ba", "4c", 0, 0.4161, 0.25], ["Ba", "8d", 0.25, 0.25, 0], ["Sb", "4c", 0, 0.6104, 0.25], ["As", "4c", 0, 0.8834, 0.25], ["O", "4c", 0, 0.2621, 0.25]], "relaxed_in": "r²SCAN+rVV10", "starting_structure": "a calculated one from the Alexandria database"}, "ground_state": {"method": "r²SCAN+rVV10", "program": "dft", "energy_above_hull_meV_per_atom": 14, "magnetic_order": "none"}, "notes_on_the_results": {"notes": ["Those differ slightly, which adds to the error of any difference between the runs, and can by itself fail a check.", "The field's k-mesh was a little too coarse. So HSE06's response is corrected by two thirds of the change that r²SCAN shows from that mesh to a converged one, since HSE06's electronic permittivity changed by about that share in our tests. Uncorrected, the mean electronic permittivity is 7.31.", "Where the gap without exact exchange is narrow or closed, as it is here, HSE06's electronic permittivity can be far off.", "The remaining notes are on the crystal's structure and ground state.", "The crystal lies 14 meV per atom above another structure of this formula, one from OQMD in space group I4mm."]}, "run_times": {"this_property": ["HSE06 single point (14 atoms, 3×3×3 k-mesh): 17 s on 16 vCPUs (AMD EPYC).", "HSE06 DFPT permittivity and Born charges with their ground state (14 atoms, 3×3×3 k-mesh): 15 min on 32 vCPUs (AMD EPYC).", "r²SCAN DFPT permittivity and Born charges with their ground state (14 atoms, 3×3×3 k-mesh): 73 s on 16 vCPUs (AMD EPYC).", "r²SCAN DFPT permittivity and Born charges with their ground state (14 atoms, 75 k-points, 6×6×6 k-mesh for the density and further k-points of its own for the field's response): 72 s on 16 vCPUs (AMD EPYC).", "Together these used 8.9 vCPU-hours."]}}